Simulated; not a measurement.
{"formula": "Tl9ScTe6", "space_group": "I4/m", "property": "electric field gradients and quadrupole couplings", "method": {"name": "r²SCAN+rVV10", "program": "dft", "known_error": "In our tests on 74 crystals, 83 quadrupole couplings of various elements lay typically 10% from the measured ones, and within 25% four times in five, though small ones can be far off."}, "notes": ["The gradients are for atoms at rest. Vzz is the tensor's principal value of largest size. A coupling is the size of eQVzz/h, for the isotope's tabulated quadrupole moment Q (Stone, IAEA, INDC(NDS)-0833, 2021). A site's number counts its element's sites in the structure's order.", "Spin–orbit coupling is left out, which can move the gradients at and beside Tl and Te. In our tests it moved some heavy elements' by next to nothing, and Bi's in Bi₂Se₃ by over half.", "We haven't compared a gradient at Tl1 and Tl2 with measurement, so the known error doesn't cover it.", "The remaining notes are on the crystal's structure and ground state.", "Without spin–orbit coupling, a narrow gap in r²SCAN+rVV10 of a compound of Sb, Te, Hg or Tl can be too wide as well as too narrow.", "With spin–orbit coupling a gap in r²SCAN+rVV10 is usually too narrow, so it needn't be nearer the real one than the gap without."], "values": {"sites": {"Tl1": {"Vzz_1e21_V_per_m2": 0.3, "asymmetry": 0.0}, "Tl2": {"Vzz_1e21_V_per_m2": -13.5, "asymmetry": 0.58}, "Sc": {"Vzz_1e21_V_per_m2": -1.9, "asymmetry": 0.0, "Vzz_axis": "along c (towards a neighbouring Te)", "isotope": "45Sc", "quadrupole_coupling_size_MHz": 10.1, "highest_NQR_line_MHz": 2.17}, "Te1": {"Vzz_1e21_V_per_m2": -2.43, "asymmetry": 0.0}, "Te2": {"Vzz_1e21_V_per_m2": 5.22, "asymmetry": 0.5}}}, "structure": {"cell": {"a": 8.823, "c": 13.041}, "sites": [["Tl", "2a", 0, 0, 0], ["Tl", "16i", 0.1504, 0.3574, 0.3394], ["Sc", "2b", 0, 0, 0.5], ["Te", "4e", 0, 0, 0.2733], ["Te", "8h", 0.1853, 0.3555, 0]], "relaxed_in": "r²SCAN+rVV10", "starting_structure": "a calculated one, made by putting other elements into a structure from the Materials Project or the Crystallography Open Database and relaxing it with the learned potential PET-OMat"}, "ground_state": {"method": "r²SCAN+rVV10", "program": "dft", "energy_above_hull_meV_per_atom": 2, "magnetic_order": "none"}, "run_times": {"this_property": ["r²SCAN+rVV10 single point with electric field gradients (16 atoms, 75 k-points): 14 s on 16 vCPUs (Intel Xeon)."]}}